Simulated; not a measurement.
{"formula": "Tm5Tl3", "space_group": "P6_3/mcm", "property": "Bader charges", "method": {"name": "r²SCAN, with Bader's analysis of the density", "program": "our DFT code", "known_error": "In our tests on ten compounds of lanthanides with 4f in the core, our DFT code's charge on the lanthanide was 0.03 to 0.08 e higher than VASP's, and no other element's differed by more."}, "notes": ["Sites are numbered by element in the order of the structure's list, and are given only where an element's atoms differ by 0.05 e or more.", "A Bader charge is not an oxidation state: in a salt it's usually smaller, and in an alloy it also counts how the atoms share the space.", "Our own script averages the atoms' charges, and gives any maximum of the density on a bond between two like atoms of a non-metal or metalloid to those atoms.", "Electrons between the atoms, as in an electride, count as an atom's unless the density has a maximum there.", "The values leave out spin–orbit coupling.", "The remaining notes are on the crystal's structure and ground state.", "Tm is calculated as trivalent, with its 4f electrons held in the core, so their moment and levels are left out. Its PAW file is pslibrary's, regenerated with an added f projector that was set by agreement with VASP.", "The ground state's values with spin–orbit coupling are our DFT code's without it, plus the changes that VASP finds in r²SCAN, since our DFT code can't add it with our PAW files that hold 4f electrons in the core."], "values": {"mean_charges_e": {"Tm": 1.27, "Tl": -2.12}, "charges_of_unlike_sites_e": {"Tm1": 1.41, "Tm2": 1.18}, "mean_basin_volumes_Å3": {"Tm": 20.8, "Tl": 38.8}}, "structure": {"cell": {"a": 8.835, "c": 6.513}, "sites": [["Tm", "4d", "1/3", "2/3", 0], ["Tm", "6g", 0.2366, 0, 0.25], ["Tl", "6g", 0.5985, 0, 0.25]], "relaxed_in": "r²SCAN", "starting_structure": "a calculated one from the Materials Project"}, "ground_state": {"method": "r²SCAN", "program": "our DFT code", "energy_above_hull_meV_per_atom": 2, "magnetic_order_without_4f_moments": "none"}, "run_times": {"this_property": ["Our DFT code, r²SCAN single point with Bader charges (16 atoms, 288 k-points): 20 s on 16 vCPUs (AMD EPYC)."]}}